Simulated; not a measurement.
{"formula": "Nb2SbO6", "space_group": "C2/c", "property": "band gap", "method": {"name": "HSE06, without phonons or spin–orbit coupling", "program": "dft", "known_error": "In our tests HSE06 and r²SCAN disagreed on which magnets are half-metals, as on Co₂MnSi and Co₂FeSi, and we have no test of one spin's gap against measurement."}, "notes": ["HSE06 exaggerates a metal's splitting of the spins, and can make a half-metal of one that really has no such gap, or no moments.", "The calculation keeps the crystal's symmetry, so it could miss a gap that needs orbitals or charges to order, or atoms to pair.", "Spin–orbit coupling, which is left out, can open a gap in a partly filled 4d or 5d shell.", "An atomic sphere holds only a third to three quarters of a 4d or 5d ion's spin.", "The remaining notes are on the crystal's structure and ground state.", "Without a U, r²SCAN can turn an insulating oxide or halide with moments into a metal.", "r²SCAN can give a metal moments that are too large, or that the real one lacks, and can choose the wrong order."], "caution": "The crystal's structure or ground state is in some doubt; see the notes after the results.", "values": {"band_gap_eV": 0.0, "gap_of_one_spin_eV": 4.01, "sizes_of_the_largest_moments_within_atomic_spheres_μB": {"Nb": 0.22}}, "structure": {"cell": {"a": 16.936, "b": 4.969, "c": 5.531, "beta": 90.8}, "sites": [["Nb", "8f", 0.1731, 0.2443, 0.175], ["Sb", "4e", 0, 0.6957, 0.25], ["O", "8f", 0.067, 0.4199, 0.0819], ["O", "8f", 0.139, 0.0487, 0.437], ["O", "8f", 0.2194, 0.4325, 0.8479]], "relaxed_in": "r²SCAN", "starting_structure": "a calculated one from the Materials Project"}, "ground_state": {"method": "r²SCAN", "program": "dft", "energy_above_hull_meV_per_atom": 71, "band_gap_eV": 0.0, "band_gap_with_spin_orbit_eV": 0.0, "magnetic_order": "ferromagnetic", "kind_of_order_is_decided_in_this_method": false}, "notes_on_the_results": {"notes": ["The valence and conduction bands overlap, by at least 0.11 eV.", "It is a half-metal in HSE06: the minority spin has a gap of 4.01 eV, with the Fermi level about 3.4 eV above the gap's lower edge.", "In r²SCAN it is a half-metal too.", "The remaining notes are on the crystal's structure and ground state.", "The magnetic order is undecided, since the lowest states are too close to rank with confidence."]}, "run_times": {"this_property": ["HSE06 single point with band energies, 2 runs (18 atoms, 72 k-points, bands at 9 k-points, spin-polarised): 85 s to 2.1 min each on 16 vCPUs (AMD EPYC).", "PBEsol+U single point, 2 runs (18 atoms, 15 k-points, spin-polarised): 8 to 12 s each on 4 vCPUs (AMD EPYC).", "PBEsol+U search for the lowest filling of the orbitals (18 atoms, 15 k-points, spin-polarised, light settings): 2.0 min on 4 vCPUs (AMD EPYC).", "Together these used 65 vCPU-minutes."]}}